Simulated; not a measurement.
{"material": "amorphous In₀.₆Si₀.₄O₁.₇ on GaN", "family": "amorphous insulators on GaN and silicon carbide", "design": {"channel": "GaN", "host": "In", "guest": "Si", "share": 0.4, "nitrogen": 0}, "what": "one cell of amorphous In₀.₆Si₀.₄O₁.₇", "formula": "In26O73Si17", "method": "Quenched from the melt with the learned potential PET-MAD, which also gave the vibrations, and relaxed with its cell in r²SCAN (our DFT code). The gap with vibrations is from one snapshot, so its difference from the gap at rest is noisy. A gap is at Γ. It passes over one filled level for every 20 anions, and up to as many empty ones that are spread over fewer than ten atoms. The optical permittivity is from r²SCAN in VASP.", "check_against_measurements": {"summary": "Barriers for holes were compared with 18 photoemission values from three groups, mostly of simple oxides on GaN. A change of insulator within one group's values was 0.63 eV off, against 1.03 eV for predicting no change, but among the metal oxides alone it was hardly better than predicting no change. Barriers for electrons failed the same check (1.6 eV off, no better than no change), and oxynitrides, the interface's own dipole and the other properties are unchecked.", "properties": {"barrier for holes": {"bar": "missed, with an error in a change of 0.63 eV, where 0.5 was allowed and predicting no change gives 1.03", "least_change_taken_as_resolved": "0.65 eV"}}, "failed": {"barrier for electrons": "an error in a change of 1.63 eV, against a bar of 0.50 and 1.60 for predicting no change"}}, "known_limit": "Against 12 measured cases on GaN and SiC, ten of this method's conduction edges were within about 0.8 eV, as often high as low. MgO's was about 3 eV too low, and that of an oxide of Al and Ti 1.5 eV too high. So a change in the barrier for electrons between insulators was no better than predicting none.", "caveats": ["By our own rule, a cell is partly crystallised if its cations' strongest Bragg peak is over half a perfect crystal's. Glassy ones have 0.15 to 0.4 of it, and some lie between.", "The hybrid's gaps of these glasses can miss those of real films by about 2 eV either way. Silica's is 9.9 eV against a measured 8.9 (Afanas'ev and Stesmans, 2000), and MgO's barriers on GaN are 2.3 eV for holes and 0.1 for electrons, against a measured 1.2 and 2.8 (Supardan and colleagues, 2019)."], "quench_ps": 13.8, "partly_crystallised": false, "density_g_cm3": 4.826, "optical_permittivity_zz": 3.221, "gap_ev": {"r2scan": 2.412, "hse06": 3.501, "dielectric_dependent_pbe0": 4.842, "dielectric_dependent_pbe0_with_vibrations": 4.577}, "cations": {"In": {"anions_around": 5.154, "median_bond_angstrom": 2.137}, "Si": {"anions_around": 4.059, "median_bond_angstrom": 1.631}}, "largest_force_left_ev_angstrom": 0.05, "structure_from_learned_potential": {"lattice_angstrom": [[11.64, 0.0, 0.0], [0.0, 11.64, 0.0], [0.0, 0.0, 11.64]], "sites_fractional": [["O", 0.6813, 0.4235, 0.9851], ["Si", 0.9331, 0.3596, 0.1503], ["O", 0.5975, 0.8329, 0.1454], ["In", 0.2566, 0.9372, 0.1697], ["In", 0.0175, 0.3226, 0.6829], ["O", 0.7339, 0.6688, 0.0497], ["O", 0.6501, 0.7676, 0.3956], ["In", 0.2292, 0.3718, 0.1899], ["In", 0.1091, 0.8015, 0.4611], ["O", 0.4963, 0.2259, 0.9897], ["O", 0.8261, 0.6249, 0.5552], ["O", 0.4022, 0.917, 0.713], ["O", 0.1724, 0.3494, 0.3537], ["O", 0.4552, 0.6126, 0.9308], ["Si", 0.561, 0.4268, 0.6494], ["O", 0.8819, 0.7677, 0.7289], ["O", 0.6366, 0.9565, 0.7182], ["In", 0.3069, 0.5882, 0.0327], ["O", 0.1652, 0.7704, 0.2569], ["O", 0.0119, 0.9064, 0.6091], ["O", 0.5308, 0.5487, 0.5499], ["Si", 0.484, 0.6494, 0.8007], ["O", 0.5593, 0.7713, 0.8046], ["In", 0.5162, 0.4321, 0.9218], ["O", 0.8211, 0.2767, 0.1554], ["O", 0.01, 0.5793, 0.6997], ["In", 0.8314, 0.4592, 0.8997], ["In", 0.7975, 0.8497, 0.3592], ["O", 0.7194, 0.8906, 0.9825], ["Si", 0.5211, 0.9074, 0.7819], ["O", 0.7935, 0.5737, 0.7774], ["In", 0.5617, 0.1625, 0.8143], ["Si", 0.8809, 0.6269, 0.6858], ["O", 0.178, 0.2672, 0.5881], ["O", 0.3558, 0.39, 0.8496], ["In", 0.8894, 0.1464, 0.8632], ["O", 0.9996, 0.4003, 0.5191], ["O", 0.4063, 0.9255, 0.2805], ["O", 0.9698, 0.8407, 0.3612], ["O", 0.3074, 0.1685, 0.4328], ["Si", 0.2022, 0.1462, 0.519], ["O", 0.9025, 0.9651, 0.8049], ["Si", 0.9842, 0.8721, 0.7404], ["O", 0.2726, 0.2084, 0.9635], ["In", 0.442, 0.2738, 0.4119], ["O", 0.0751, 0.1198, 0.4644], ["In", 0.7397, 0.5318, 0.1633], ["In", 0.9126, 0.5322, 0.4121], ["O", 0.2872, 0.6039, 0.3848], ["O", 0.1588, 0.3264, 0.8019], ["O", 0.8477, 0.6322, 0.2736], ["O", 0.4219, 0.7837, 0.4419], ["Si", 0.368, 0.913, 0.4169], ["In", 0.6638, 0.6044, 0.4544], ["O", 0.3615, 0.6959, 0.1838], ["O", 0.1891, 0.6569, 0.9106], ["O", 0.9006, 0.4683, 0.0687], ["O", 0.2097, 0.7349, 0.5874], ["O", 0.8301, 0.2492, 0.4406], ["In", 0.1807, 0.6378, 0.7303], ["Si", 0.7166, 0.332, 0.4595], ["O", 0.212, 0.4229, 0.0144], ["O", 0.0123, 0.7505, 0.0312], ["O", 0.0864, 0.8239, 0.8214], ["O", 0.4542, 0.3548, 0.5815], ["O", 0.2312, 0.9262, 0.4184], ["Si", 0.375, 0.1805, 0.0564], ["O", 0.5134, 0.9901, 0.8938], ["O", 0.9582, 0.1001, 0.02], ["In", 0.0124, 0.2686, 0.3803], ["In", 0.3687, 0.6468, 0.5453], ["In", 0.7739, 0.1409, 0.2939], ["O", 0.5712, 0.5846, 0.2623], ["O", 0.0609, 0.6232, 0.4174], ["O", 0.6186, 0.2501, 0.4018], ["O", 0.7437, 0.4545, 0.3925], ["O", 0.3721, 0.6718, 0.7262], ["O", 0.4372, 0.4699, 0.0965], ["In", 0.562, 0.9906, 0.0674], ["Si", 0.0266, 0.1335, 0.1342], ["In", 0.3118, 0.334, 0.6828], ["Si", 0.5062, 0.4629, 0.2186], ["O", 0.1457, 0.0716, 0.1595], ["O", 0.2537, 0.5014, 0.6201], ["O", 0.3904, 0.0441, 0.0819], ["Si", 0.7253, 0.7997, 0.0891], ["O", 0.57, 0.3364, 0.7678], ["O", 0.652, 0.1064, 0.1679], ["O", 0.1949, 0.5554, 0.1832], ["O", 0.9338, 0.1611, 0.6813], ["O", 0.9213, 0.326, 0.8358], ["O", 0.555, 0.5367, 0.7542], ["O", 0.3529, 0.2469, 0.1743], ["In", 0.9829, 0.743, 0.2053], ["In", 0.7523, 0.8645, 0.8162], ["In", 0.9243, 0.0543, 0.5423], ["Si", 0.3755, 0.0299, 0.6339], ["O", 0.2387, 0.0526, 0.6178], ["O", 0.4193, 0.4181, 0.3159], ["O", 0.7143, 0.1609, 0.9079], ["O", 0.9557, 0.4086, 0.2779], ["O", 0.6821, 0.3804, 0.5868], ["O", 0.8213, 0.8465, 0.1792], ["O", 0.4325, 0.9974, 0.5095], ["In", 0.6689, 0.2557, 0.0644], ["In", 0.1638, 0.486, 0.4666], ["O", 0.9543, 0.1323, 0.2584], ["O", 0.0496, 0.281, 0.1233], ["In", 0.5047, 0.7578, 0.2778], ["Si", 0.2495, 0.6572, 0.2617], ["Si", 0.1242, 0.778, 0.9557], ["Si", 0.2405, 0.335, 0.9129], ["O", 0.7946, 0.015, 0.4271], ["O", 0.622, 0.3875, 0.1946], ["O", 0.2207, 0.8523, 0.0176], ["O", 0.4271, 0.1441, 0.696]]}, "structure_after_r2scan": {"lattice_angstrom": [[11.783, -0.0, -0.142], [-0.0, 11.778, -0.237], [-0.142, -0.237, 11.488]], "sites_fractional": [["O", 0.6851, 0.426, 0.9864], ["Si", 0.9336, 0.3642, 0.1534], ["O", 0.5932, 0.8323, 0.1427], ["In", 0.2646, 0.9607, 0.1665], ["In", 0.0202, 0.318, 0.683], ["O", 0.7266, 0.6637, 0.0518], ["O", 0.6461, 0.7675, 0.3963], ["In", 0.2283, 0.3631, 0.1905], ["In", 0.1112, 0.7956, 0.4601], ["O", 0.5028, 0.2268, 0.9876], ["O", 0.8205, 0.6237, 0.5605], ["O", 0.4059, 0.9205, 0.7089], ["O", 0.173, 0.344, 0.355], ["O", 0.4479, 0.6146, 0.938], ["Si", 0.5585, 0.4338, 0.6484], ["O", 0.884, 0.77, 0.7308], ["O", 0.6399, 0.9272, 0.7012], ["In", 0.3012, 0.5788, 0.0347], ["O", 0.1485, 0.7465, 0.27], ["O", 0.0193, 0.9028, 0.6162], ["O", 0.5277, 0.555, 0.5526], ["Si", 0.4774, 0.6535, 0.8096], ["O", 0.5487, 0.7737, 0.818], ["In", 0.5194, 0.4395, 0.9223], ["O", 0.8241, 0.2812, 0.1551], ["O", 0.0093, 0.5843, 0.7042], ["In", 0.8324, 0.4615, 0.9003], ["In", 0.793, 0.8469, 0.3675], ["O", 0.7208, 0.884, 0.9857], ["Si", 0.5263, 0.9041, 0.7748], ["O", 0.7974, 0.5798, 0.7847], ["In", 0.5661, 0.1726, 0.81], ["Si", 0.8811, 0.6292, 0.6914], ["O", 0.1822, 0.2682, 0.5813], ["O", 0.3587, 0.3855, 0.8507], ["In", 0.893, 0.1508, 0.8561], ["O", 0.9982, 0.3969, 0.5239], ["O", 0.4045, 0.9221, 0.2756], ["O", 0.9647, 0.8411, 0.3719], ["O", 0.3099, 0.1643, 0.4247], ["Si", 0.2078, 0.1464, 0.5126], ["O", 0.9029, 0.9677, 0.8068], ["Si", 0.985, 0.8726, 0.746], ["O", 0.2828, 0.2034, 0.9567], ["In", 0.4369, 0.2757, 0.4036], ["O", 0.0799, 0.1174, 0.459], ["In", 0.7361, 0.5293, 0.1639], ["In", 0.9066, 0.5311, 0.4191], ["O", 0.2799, 0.5956, 0.3919], ["O", 0.1618, 0.3185, 0.7992], ["O", 0.8451, 0.6298, 0.2781], ["O", 0.4151, 0.7794, 0.4345], ["Si", 0.3642, 0.9076, 0.4114], ["In", 0.6578, 0.6072, 0.4567], ["O", 0.3505, 0.6869, 0.1904], ["O", 0.1858, 0.658, 0.9172], ["O", 0.9013, 0.4707, 0.0734], ["O", 0.2136, 0.7427, 0.5918], ["O", 0.8235, 0.2573, 0.4333], ["In", 0.1774, 0.6465, 0.7306], ["Si", 0.7101, 0.3372, 0.4542], ["O", 0.2145, 0.4131, 0.0139], ["O", 0.009, 0.7508, 0.0362], ["O", 0.0846, 0.8242, 0.8303], ["O", 0.4509, 0.3622, 0.5782], ["O", 0.2293, 0.9217, 0.4092], ["Si", 0.3856, 0.1812, 0.0516], ["O", 0.5338, 0.9983, 0.8828], ["O", 0.9628, 0.1034, 0.0129], ["In", 0.0122, 0.2682, 0.3838], ["In", 0.3666, 0.6511, 0.5479], ["In", 0.7795, 0.1391, 0.2915], ["O", 0.5683, 0.5834, 0.2613], ["O", 0.0526, 0.6197, 0.4399], ["O", 0.6109, 0.2549, 0.3983], ["O", 0.7378, 0.4581, 0.3907], ["O", 0.3668, 0.6734, 0.7318], ["O", 0.4374, 0.4664, 0.092], ["In", 0.5697, 0.9883, 0.0611], ["Si", 0.0287, 0.1409, 0.1309], ["In", 0.3106, 0.3461, 0.6775], ["Si", 0.5051, 0.4605, 0.217], ["O", 0.1516, 0.0893, 0.1573], ["O", 0.2486, 0.5062, 0.6248], ["O", 0.4002, 0.046, 0.0745], ["Si", 0.7199, 0.7946, 0.0909], ["O", 0.5718, 0.3443, 0.7655], ["O", 0.6597, 0.1081, 0.1605], ["O", 0.193, 0.5412, 0.1851], ["O", 0.9431, 0.1565, 0.6767], ["O", 0.9205, 0.3284, 0.8325], ["O", 0.5495, 0.5422, 0.7596], ["O", 0.3599, 0.2454, 0.1738], ["In", 0.9742, 0.738, 0.2101], ["In", 0.756, 0.8672, 0.8171], ["In", 0.9407, 0.0417, 0.5367], ["Si", 0.3808, 0.0309, 0.6299], ["O", 0.2461, 0.0577, 0.6129], ["O", 0.419, 0.4208, 0.3136], ["O", 0.7207, 0.1678, 0.8995], ["O", 0.9584, 0.4103, 0.2854], ["O", 0.6774, 0.3896, 0.5841], ["O", 0.8153, 0.8407, 0.1857], ["O", 0.4324, 0.9927, 0.5041], ["In", 0.6737, 0.2579, 0.0617], ["In", 0.1575, 0.4837, 0.4688], ["O", 0.9569, 0.1352, 0.2538], ["O", 0.0481, 0.2859, 0.124], ["In", 0.5013, 0.7542, 0.2712], ["Si", 0.2422, 0.6457, 0.2674], ["Si", 0.1205, 0.7772, 0.9649], ["Si", 0.2469, 0.327, 0.9094], ["O", 0.8017, 0.0175, 0.4236], ["O", 0.6194, 0.3863, 0.1926], ["O", 0.2146, 0.8548, 0.0307], ["O", 0.4377, 0.1444, 0.6892]]}, "run_times": ["r²SCAN and HSE06 on the channel's crystal in our DFT code (4 atoms): 11 s on 16 vCPUs (Intel Xeon).", "melt, quench and vibrations of the glass with PET-MAD, 6 runs (116 atoms): 1,939 to 2,180 s each on 4 vCPUs (AMD EPYC).", "r²SCAN relaxation of the glass in our DFT code, 6 runs (116 atoms): 152 to 757 s each on 16 vCPUs (AMD EPYC, Intel Xeon).", "levels of the glass in our DFT code, once with HSE06 and twice with dielectric-dependent PBE0, 6 runs (116 atoms): 244 to 493 s each on 16 vCPUs (AMD EPYC, Intel Xeon).", "melt and quench of the insulator on the channel with PET-MAD, 10 runs (304 atoms): 893 to 2,188 s each on 16 vCPUs (AMD EPYC, Intel Xeon).", "r²SCAN relaxation of the stack in our DFT code, 10 runs (394 atoms): 337 to 1,380 s each on 16 vCPUs (AMD EPYC, Intel Xeon)."]}